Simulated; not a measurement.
{"formula": "ZrPd4Pt3", "space_group": "Immm", "property": "electric field gradients and quadrupole couplings", "method": {"name": "r²SCAN", "program": "our DFT code", "known_error": "These runs use's own PAW data, which differ from the ground state's."}, "notes": ["The gradients are for atoms at rest. Vzz is the tensor's principal value of largest size. A coupling is the size of eQVzz/h, for the isotope's tabulated quadrupole moment Q (Stone, IAEA, INDC(NDS)-0833, 2021). A site's number counts its element's sites in the structure's order.", "Spin–orbit coupling is left out, which can move the gradients at and beside Pt. In our tests it moved some heavy elements' by next to nothing, and Bi's in Bi₂Se₃ by over half."], "caution": "Some of these results are doubtful; see the notes after them.", "values": {"sites": {"Zr": {"Vzz_1e21_V_per_m2": 2.33, "asymmetry": 0.65, "isotope": "91Zr", "quadrupole_coupling_size_MHz": 9.92, "highest_NQR_line_MHz": 2.78}, "Pd1": {"Vzz_1e21_V_per_m2": -0.97, "asymmetry": 0.69, "isotope": "105Pd", "quadrupole_coupling_size_MHz": 15.5, "highest_NQR_line_MHz": 4.33}, "Pd2": {"Vzz_1e21_V_per_m2": -4.07, "asymmetry": 0.06, "isotope": "105Pd", "quadrupole_coupling_size_MHz": 64.9, "highest_NQR_line_MHz": 19.5}, "Pt1": {"Vzz_1e21_V_per_m2": -12.3, "asymmetry": 0.0, "Vzz_axis": "along c"}, "Pt2": {"Vzz_1e21_V_per_m2": -4.91, "asymmetry": 0.58, "Vzz_axis": "along a"}}}, "structure": {"cell": {"a": 3.943, "b": 4.03, "c": 15.748}, "sites": [["Zr", "2a", 0, 0, 0], ["Pd", "4i", 0, 0, 0.2528], ["Pd", "4j", 0.5, 0, 0.1256], ["Pt", "2c", 0.5, 0.5, 0], ["Pt", "4j", 0.5, 0, 0.3762]], "relaxed_in": "r²SCAN", "starting_structure": "a guess, made by putting other elements into another crystal's structure, and relaxing or resizing it with learned potentials"}, "ground_state": {"method": "r²SCAN", "program": "our DFT code", "energy_above_hull_meV_per_atom": 0, "magnetic_order": "none"}, "notes_on_the_results": {"notes": ["By Löwdin's projections in our DFT code, Pt1's d orbitals hold 8.96 electrons, and dxy + dx²−y² − (dxz + dyz)/2 − dz² is +0.02, with z along the axis of Vzz; Pt2's d orbitals hold 9.00 electrons, and dxy + dx²−y² − (dxz + dyz)/2 − dz² is +0.03, with z along the axis of Vzz. These counts move charge from anions to cations, so they compare only between sites with like neighbours, and to about 0.03 electron. A positive imbalance makes Vzz more positive, but uneven p orbitals, which aren't counted, often outweigh it.", "The gradient at Pd1, Pd2, Pt1 and Pt2 is what is left of large parts that cancel. In our repeats of gradients over 0.3 × 10²¹ V/m² that passed our other checks, our DFT code's and VASP's sizes differed by over a quarter at 3 of 36 sites of Pd.", "At Zr, Pd1 and Pd2, a coarser mesh of k-points may change the gradient by up to a quarter, or by 0.04 × 10²¹ V/m² where it is small.", "We haven't compared a gradient at Pt1 and Pt2 with measurement, so the known error doesn't cover it."]}, "run_times": {"this_property": ["Our DFT code, r²SCAN single point with electric field gradients (8 atoms, 3,087 k-points): 2.5 min on 4 vCPUs (Intel Xeon).", "Our DFT code, r²SCAN single point with electric field gradients on a coarser k-mesh as a check (8 atoms, 1,600 k-points): 72 s on 4 vCPUs (Intel Xeon).", "Our DFT code, r²SCAN single point (8 atoms, 720 k-points): 42 s on 4 vCPUs (AMD EPYC).", "Together these used 18 vCPU-minutes."]}}